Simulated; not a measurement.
{"formula": "SrTiO3", "space_group": "Pm-3m", "property": "the electronic and static permittivities, Born charges and optical vibrations at Γ", "method": {"name": "the dielectric response, starting from the crystal as relaxed in HSEsol", "program": "our DFT code", "run_in": "HSEsol", "as_run": ["Our DFT code calculated the response to a field and the vibrations at Γ by perturbation theory in HSEsol, for the relaxed crystal."], "by_quantity": ["birefringence: HSEsol, of the electrons alone, at long wavelengths; in size", "refractive index: HSEsol, of the electrons alone, at long wavelengths"], "in_general": "Perturbation theory gives the electronic permittivity and, except in most magnets, the Born charges. Where it can't take the ground state's functional, another stands in. Harmonic vibrations give the ions' part. Against measurements, r²SCAN's electronic permittivity was typically 5% off (HSE06's 2%), at worst 31% high or 66% low, and the top frequency 3%. Across 120 crystals, r²SCAN's static permittivity was typically 4% off below 20, and 21% above. Our DFT code gives the electrons' response and force constants. A repeat uses VASP. Our own scripts take slopes where runs give only forces or Berry phases, impose symmetry and sum rules, find the modes, and apply Gonze and Lee's formulas."}, "notes": ["Our DFT code calculated the response to a field and the vibrations at Γ by perturbation theory in HSEsol, for the relaxed crystal."], "caution": "Some of these results are doubtful; see the notes after them.", "structure": {"cell": {"a": 3.864}, "sites": [["Sr", "1a", 0, 0, 0], ["Ti", "1b", 0.5, 0.5, 0.5], ["O", "3c", 0, 0.5, 0.5]], "relaxed_in": "HSEsol", "starting_structure": "a measured one from the Crystallography Open Database"}, "values": {"electronic_permittivity": 5.1, "static_permittivity": null, "refractive_index": 2.258, "birefringence": 0, "lowest_optical_vibration_at_Γ_in_cm⁻¹": -30, "highest_vibration_at_Γ_without_the_longitudinal_shift_in_cm⁻¹": 554, "highest_vibration_at_Γ_with_the_longitudinal_shift_in_cm⁻¹": 805}, "notes_on_the_results": {"notes": ["Electronic permittivity ε∞, with the ions held: 5.10. Well below the gap and above the vibrations, the mean gives a refractive index of 2.258.", "Born charges in e, as means over directions: Sr +2.53, Ti +6.87, O −3.13 (principal values −5.47, −1.96 and −1.96).", "The static permittivity is too unsure to count as a result. A polar vibration, at 30i cm⁻¹, is too near zero to tell whether the crystal would distort, since for such a vibration a real frequency under 56 cm⁻¹ can't be told from an imaginary one. From the electrons and the real vibrations alone, the static permittivity would be 9.78.", "Optical vibrations at Γ, without the longitudinal shift, in cm⁻¹: 30i* (×3), 169* (×3), 254 (×3), 554* (×3). Those marked * are infrared-active. The lowest one's kinetic energy is 71% O and 22% Ti, and the highest one's 100% O. With the field that a long polar wave brings, the highest frequency in any direction is 805 cm⁻¹, and that vibration's kinetic energy is 78% O and 20% Ti."], "on_the_method": {"caveats": ["The static permittivity is too unsure to count as a result. A polar vibration, at 30i cm⁻¹, is too near zero to tell whether the crystal would distort, since for such a vibration a real frequency under 56 cm⁻¹ can't be told from an imaginary one."]}}, "run_times": {"this_calculation": ["Our DFT code, HSEsol DFPT Γ-point phonons with their ground state (5 atoms, 256 k-points): 2.1 min on 16 vCPUs (Intel Xeon).", "Our DFT code, HSEsol single point (5 atoms, 5×5×5 k-mesh): 5 s on 16 vCPUs (Intel Xeon).", "Our DFT code, HSEsol DFPT permittivity and Born charges with their ground state (5 atoms, 5×5×5 k-mesh, 6×6×6 k-mesh for the field's response in a reduced basis, 3×3×3 k-mesh for the exact exchange in that response): 48 s on 16 vCPUs (Intel Xeon).", "Together these used 47 vCPU-minutes."]}}